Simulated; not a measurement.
{"material": "amorphous In₆₈Sn₃₂ oxide", "nominal_atomic_percent": {"In": 25.56, "O": 62.41, "Sn": 12.03}, "how_its_cells_were_made": "The learned potential PET-MAD-S 1.6 cooled 6 melts of about 100 atoms (starting temperature 3600 to 4000 K) at 79 to 260 K/ps, with its pressure corrected to DFT's, to 45% of their starting temperature, and then to 300 K in a few ps. VASP, in r²SCAN+rVV10 without spin, then relaxed each glass's atoms and volume at 0 K. Springs kept the hot anions from pairing. So fast a quench leaves more disorder than a real glass has, and the composition may really crystallise or unmix.", "cell": "Number 5 of 6. One cell's values scatter about the glass's.", "atoms_in_the_cell": {"In": 26, "O": 63, "Sn": 12}, "structure": {"method": "A learned potential's quench, last relaxed in r²SCAN+rVV10 by our DFT code.", "cubic_cell_side_angstrom": 10.958, "positions_angstrom": {"In": [[4.3, 3.77, 4.93], [1.7, 0.67, 8.04], [1.15, 1.39, 0.48], [6.88, 4.31, 9.42], [2.7, 6.96, 6.03], [4.66, 4.13, 1.18], [7.09, 7.45, 6.75], [7.05, 1.79, 3.82], [9.39, 6.35, 9.17], [1.09, 4.22, 7.02], [7.14, 7.01, 0.87], [8.34, 8.57, 3.61], [4.74, 7.3, 3.62], [1.52, 7.46, 9.2], [10.89, 6.7, 1.94], [8.16, 10.95, 6.17], [9.52, 9.44, 0.53], [6.93, 1.25, 0.65], [4.37, 10.1, 5.96], [7.16, 5.26, 3.74], [8.81, 4.03, 1.18], [3.87, 10.76, 10.33], [1.28, 3.95, 2.58], [9.29, 1.58, 9.22], [2.05, 9.68, 2.67], [4.86, 7.71, 9.14]], "O": [[8.41, 10.38, 8.16], [3.53, 0.14, 4.06], [8.49, 4.67, 8.15], [1.1, 2.12, 6.64], [0.09, 10.71, 1.29], [9.19, 5.22, 3.11], [10.13, 10.18, 6.31], [2.42, 2.97, 4.01], [6.72, 4.76, 1.7], [8.46, 0.16, 10.65], [5.9, 6.14, 8.06], [9.13, 7.69, 1.67], [8.23, 5.9, 5.58], [7.42, 9.03, 5.4], [8.75, 10.2, 2.46], [10.83, 4.86, 0.88], [0.98, 8.57, 7.45], [5.18, 7.13, 0.13], [4.52, 8.08, 5.64], [8.19, 5.6, 10.66], [10.89, 0.06, 8.97], [2.46, 1.14, 9.86], [10.28, 4.03, 5.71], [5.62, 3.5, 7.67], [1.41, 8.06, 1.49], [8.89, 1.11, 4.55], [3.19, 4.87, 6.33], [10.23, 7.92, 4.4], [3.99, 0.01, 7.98], [6.19, 0.35, 2.61], [0.32, 5.5, 8.87], [5.29, 5.58, 4.65], [3.93, 8.67, 2.32], [0.78, 6.16, 6.22], [2.13, 10.57, 6.21], [8.37, 2.14, 2.11], [10.57, 8.21, 9.89], [0.18, 2.24, 2.24], [2.22, 6.11, 10.67], [0.88, 5.7, 3.52], [3.85, 2.06, 6.11], [6.0, 8.98, 8.02], [9.0, 7.67, 7.65], [7.97, 2.85, 10.48], [6.75, 7.34, 2.96], [0.03, 2.66, 10.08], [2.87, 0.25, 1.41], [7.07, 3.46, 5.02], [3.75, 5.79, 2.2], [2.07, 8.34, 4.48], [6.09, 0.54, 5.93], [6.35, 1.03, 9.08], [5.7, 10.26, 0.05], [3.14, 8.7, 10.15], [2.35, 3.43, 0.85], [4.96, 2.04, 0.71], [8.53, 1.97, 7.28], [7.83, 8.44, 10.38], [0.7, 10.91, 3.98], [4.91, 4.54, 10.07], [5.06, 2.83, 3.23], [2.42, 3.86, 8.69], [3.24, 6.77, 8.12]], "Sn": [[10.25, 5.9, 4.85], [4.37, 1.08, 2.44], [0.62, 9.26, 5.43], [10.12, 9.3, 8.16], [1.22, 4.33, 10.31], [3.29, 7.33, 0.92], [8.45, 3.76, 6.42], [2.12, 1.32, 5.07], [6.98, 10.05, 9.48], [9.96, 0.77, 2.86], [4.14, 4.85, 8.2], [5.27, 1.54, 7.52]]}}, "density": {"method": "The volume that VASP's r²SCAN+rVV10 gave after the learned potential's quench.", "known_error": "It was 4% from the measured density (root mean square) in 45 oxide glasses and dense films.", "g_per_cm3": 6.84}, "thermal_conductivity": {"method": "Calculated by the harmonic theory of Allen and Feldman, in r²SCAN+rVV10 without spin, by our plane-wave PAW DFT code. That relaxed the cell's atoms again at its volume, to 0.003 eV/Å, and found its force constants by perturbation theory, at 500 eV and Γ. They were interpolated to 4×4×4 wavevectors, with the long-ranged forces of the Born charges. A mode's diffusivity sums its couplings to the others by the heat flux, and we gave that sum's delta function a Gaussian's standard deviation of 1 meV, which is four spacings of the lower half of the modes. The modes have Bose–Einstein statistics, and the structure is frozen at every temperature. Anharmonicity, the long free paths of sound waves, any electrons' heat and a film's interfaces are left out.", "known_error": "It usually reads low, and it failed its check on films. For about 55 bulk oxide glasses at room temperature, it gave a median 0.8 of the measured value, and 0.65 to 1.1 for eight in ten. About a quarter of those were measured as diffusivities, which we multiplied by our own heat capacities. For 19 oxide and nitride films the median was 0.8 too, but that range was 0.5 to 1.6, and it predicted the changes between one laboratory's films no better than assuming none. In–Zn and In–Ga–Zn oxides read 0.45 to 0.75, and no oxide of Hf or Zr could be checked. Other temperatures are nearly unchecked, and the cold values can be much lower still, as Si₃N₄'s was at 100 K.", "at_300_k_w_per_m_k": 0.748, "along_x_y_and_z_at_300_k_w_per_m_k": [0.744, 0.725, 0.775], "by_temperature_w_per_m_k": {"100 K": 0.41, "150 K": 0.543, "200 K": 0.638, "250 K": 0.703, "300 K": 0.748, "400 K": 0.803, "500 K": 0.832, "600 K": 0.849}}, "dielectric_response": {"method": "Perturbation theory in r²SCAN+rVV10 by our DFT code, on a shifted 2×2×2 mesh, with the ions' part from the harmonic modes at Γ. One soft mode can dominate that part in a cell.", "known_error": "These weren't themselves checked against measurements. In 356 oxide cells both constants were a median 2% above those of a method in VASP, whose static constant erred by about 25% against measured oxides. That one was 1.6 to 1.8 times too high for five of nine films with much La or Zr, and only 0.4 to 0.6 of the four highest measured constants, those of Nb₂O₅, SrTa₂O₆, LaLuO₃ and a bismuth borate.", "electronic_dielectric_constant": 4.43, "static_dielectric_constant": 15.8, "mean_born_charges_e": {"In": 3.33, "O": -2.13, "Sn": 3.95}}, "notes_on_the_results": {"remarks": ["3 of the 6 melts showed Bragg peaks at first, and ended amorphous only when cooled again, faster."]}, "run_times": ["r²SCAN+rVV10 relaxation, perturbation theory with a field and Allen–Feldman sums in our DFT code (101 atoms): 600 s on 16 vCPUs (AMD EPYC)."]}